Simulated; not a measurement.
{"title": "MeOH replacing H on (*Ge)₂(*GeH)GeH, on Ge(100)-(2×1), with one H on each dimer atom", "sort": "exchange of an end group", "process": "chemical etching, by neutral molecules or atoms in a vacuum, with no ions, light or solvent", "equation": "(*Ge)₂(*GeH)GeH + MeOH(g) → (*Ge)₂(*GeH)Ge(OCH₃) + H₂(g)", "notation": "A star marks an atom that is bound to the rest of the solid, a dot a dangling bond, and (g) one molecule or atom in the gas.", "surface": "Ge(100)-(2×1), with one H on each dimer atom.", "molecules": ["MeOH, methanol"], "series": [{"series": "A molecule breaks one of a surface atom's bonds (the proton's relay: none; the surface: Ge(100)-(2×1), with one H on each dimer atom; the site: 1; the bond: to H; the atom's end groups: H; the atom's bonds to the solid: 3)", "what_changes": "the etchant", "here": "MeOH"}, {"series": "A molecule breaks one of a surface atom's bonds (the etchant: MeOH; the proton's relay: none; the atom's end groups: H; the atom's bonds to the solid: 3; the kind of bond: an end group's)", "what_changes": "the surface and its site", "here": "Ge(100)-(2×1), with one H on each dimer atom; site 1; (*Ge)₂(*GeH)GeH; bond to H"}], "method": {"slab": "The slab was cut from the bulk crystal, with 7 atomic layers and an H-capped back. The lowest 2 layers and their H are held. For this record DFT relaxed all but the 32 held atoms of the slab's 80 (Ge₅₆H₂₄), in a periodic cell of 11.31 by 11.31 Å at 90° (1.28 nm²) that is 27.5 Å high. The cell's sides and the held atoms' places were set beforehand, with our DFT code, another plane-wave PAW code.", "dft": "Plane-wave PAW DFT in VASP 6.6.1, with a cutoff of 500 eV, a 2×2 mesh of k-points shifted from Γ by 0.5 and 0.5 of a step, Gaussian smearing of 0.01 eV and a dipole correction. Each gas is one molecule in a box, at the same cutoff. The PAW datasets are VASP's C_GW_new, Ge_GW, Ge_d, H_GW and O_GW_new, whose projectors are applied in real space on slabs. Of an element's two, the one with the d shell as valence is for its atoms in the bonds that the search named, those that leave, those bound to N, O or F before the step, and a gas's. Structures were converged on r²SCAN+rVV10's own forces, to 0.03 eV/Å unless a doubt says otherwise, by our optimiser, in which a learned potential only chooses the next point. Each energy is then a single point from a fresh start, with its total moment held at a whole number. Where a closed shell on a slab had orbitals that polarise easily, or a narrow gap, a start with opposed moments was tried too, and a triplet if that won, if the gap was narrow or, in r²SCAN+rVV10, if one atom had filled and empty levels close together. A molecule with a small gap was tried at other total moments. Other methods began from r²SCAN+rVV10's moments, and on a slab kept an open shell's total. The lowest state is given, and that search can miss a lower one. The values in HSE06-D3(BJ), rev-vdW-DF2 and RPBE are such single points on r²SCAN+rVV10's structures, and not those methods' own minima or saddles. RPBE has no dispersion term, so can put a state that dispersion binds, as it does a large adsorbed molecule, far too high. Short launches in RPBE start each run, seed its spins, and print the charges of r²SCAN+rVV10's orbitals, which they then hold still. Their energies and forces, of which VASP can warn, aren't used. HSE06's exact exchange is on VASP's coarser grid (PRECFOCK = Fast), which by an estimate puts about 1% of such cases off by 0.02 to 0.05 eV, or over 10% of a small value.", "search": "Paths were searched with the potential PET-MAD (PET-MAD-S 1.6, learned from r²SCAN without spin), with D3(BJ) added. From 1 choice of reacting atoms it relaxed 112 poses with the bonds half made, tried to climb from 16 of them to saddles, and drove the bonds from 10 other starts, and found 26 paths, repeats included. 7 of the lowest paths were then tried in DFT. The record gives one that runs downhill from the gas if there is one, and otherwise the lowest, preferring those without side reactions. Each saddle has a negative curvature in DFT, and was followed down on both sides. A lower path, or another reaction altogether, may exist. Any barrier between the gas and the path's start wasn't searched for in DFT. Beside those counts, a second search from 40 new starts, with another learned potential, offered DFT two further paths. The lowest product was also sought by a second search, from new starts.", "clusters": "A value “on a cluster” is the slab's in HSE06-D3(BJ), plus the named method's less HSE06-D3(BJ)'s on CH14Ge4O, which is cut from each structure around the reacting atoms, with H on its 8 cut bonds. A gas is its own cluster. Those runs are PySCF's, all-electron and scalar-relativistic (X2C), with density fitting and no counterpoise correction. The functionals are in x2c-TZVPPall with added diffuse functions, and the VV10 and rVV10 terms are evaluated on densities that were converged without them. CCSD(T) is on restricted Hartree–Fock orbitals in x2c-TZVPPall, with a frozen core, and without the empty natural orbitals that MP2 and HSE06 hardly fill. MP2 adds those orbitals and the step to x2c-QZVPPall with diffuse functions, without extrapolating. Whatever the cluster leaves out, such as most of a molecule's binding by dispersion, stays the hybrid's. As a test of the cut, the change from r²SCAN+rVV10 to HSE06-D3(BJ) in the barrier differs by 0.01 eV between cluster and slab, or 1% of that value. In six steps of deposition, ωB97M-V's values on a cluster lay a mean 0.07 eV (6%) from its values on the whole slab in our DFT code, mostly binding more, and 0.19 eV (25%) for one adsorption.", "zero_point_terms": "They are harmonic, from the vibrations of 12 atoms at and around the reacting bonds, with all the others held. DFT's are from central differences of 0.03 Å, which soften the turning of an X–H, so that a free H₂'s or HF's reads up to about 200i cm⁻¹. "}, "known_errors": ["Where 17 saddles from the same search were set against experiments, mostly for small molecules on silicon and metals, r²SCAN+rVV10's energy from the gas was off by 0.38 eV on average (70% of their mean size), and too low in 16. Against seven measured activation energies of eliminations from silanes, halodisilanes and germanes in the gas, r²SCAN+rVV10 with zero-point terms was off by 0.18 eV on average (8%), and missed our mark on the changes between like reactions (0.28 eV off, or about 100% of their mean size). On those molecules ωB97M-V (7%) and CCSD(T) (5%) met our marks. The highest step of one atom's removal didn't predict the measured activation energies of eight whole etches of Si and SiO₂, and missed our mark. Three of those, all by halogens or their atoms, had a stage for which no path to a stable product was found, and the other five were off by 0.8 eV on average (about 80%). These checks, and any counts of repeated searches, are from calculations in our DFT code, another code. The quickest 26 of 28 steps that were searched afresh in both codes had the same sort of outcome, though in one a search found only a part of the path. Their r²SCAN+rVV10 barriers and other energies differed by a mean 0.018 eV (under 2%), and by at most 0.05 eV but for two reaction energies (0.13 and 0.28 eV), whose searches probably found different products. The other 2 weren't compared.", "In a random 44 steps with a whole barrier, a harder search from another seed moved that by a mean 0.04 eV (3%), and lowered no highest saddle by over 0.05 eV, but in two it found only a barrier 0.3 or 0.5 eV (5 or 48%) higher. Of eight with a partial or stray path, it lowered one by 1.05 eV (75% of those barriers' mean). Of 11 with no barrier, it gave a saddle in one. ", "Energies are electronic ones, extrapolated to no smearing, with no zero-point, thermal or entropy terms and no spin–orbit coupling. They hold for this slab and coverage, and the slab's size wasn't varied for this case."], "reacting_bonds": {"mechanism_searched": "The reacting Ge atom gains OCH₃, and the H atom from which it parts gains H.", "site_and_mechanism": "directly", "bonds_to_form": ["Ge49–O82", "H73–H86"], "bonds_to_break": ["O82–H86", "Ge49–H73"]}, "outcome": "One saddle was found on the path.", "values": [{"quantity": "barrier", "definition": "The energy of the saddle less that of the adsorbed complex. The path itself starts 0.09 eV above the latter, and no barrier between those two was calculated.", "eV": {"r²SCAN+rVV10": 1.66, "CCSD(T) on a cluster": 1.98, "HSE06-D3(BJ)": 1.77, "rev-vdW-DF2": 1.54, "RPBE": 1.7, "ωB97M-V on a cluster": 1.9}, "agreement": "The slab's 3 methods with dispersion span 0.23 eV, or 14% of r²SCAN+rVV10's value.", "zero_point_term_to_add_eV": {"r²SCAN+rVV10": -0.12}}, {"quantity": "saddle's energy from the gas", "definition": "The energy of the saddle less that of the reactants apart. It's negative where the saddle lies below the gas's level.", "eV": {"r²SCAN+rVV10": 1.35, "CCSD(T) on a cluster": 1.69, "HSE06-D3(BJ)": 1.47, "rev-vdW-DF2": 1.24, "RPBE": 1.88, "ωB97M-V on a cluster": 1.6}, "agreement": "The slab's 3 methods with dispersion agree on the sign, and span 0.23 eV, or 17% of r²SCAN+rVV10's value. RPBE, without dispersion, has the same sign as r²SCAN+rVV10.", "zero_point_term_to_add_eV": {"r²SCAN+rVV10": -0.11}}, {"quantity": "reverse barrier", "definition": "The energy of the saddle less that of the path's end.", "eV": {"r²SCAN+rVV10": 1.6, "CCSD(T) on a cluster": 1.9, "HSE06-D3(BJ)": 1.63, "rev-vdW-DF2": 1.55, "RPBE": 1.69, "ωB97M-V on a cluster": 1.79}, "agreement": "The slab's 3 methods with dispersion span 0.08 eV, or 5% of r²SCAN+rVV10's value.", "zero_point_term_to_add_eV": {"r²SCAN+rVV10": 0.02}}, {"quantity": "largest rise", "definition": "Each method's own largest rise from one state to a later one, between the reactants and the products, among the states that it calculated. In r²SCAN+rVV10 it's from the adsorbed complex to the saddle.", "eV": {"r²SCAN+rVV10": 1.66, "CCSD(T) on a cluster": 1.98, "HSE06-D3(BJ)": 1.77, "rev-vdW-DF2": 1.54, "RPBE": 1.88, "ωB97M-V on a cluster": 1.9}, "agreement": "The slab's 3 methods with dispersion span 0.23 eV, or 14% of r²SCAN+rVV10's value.", "zero_point_term_to_add_eV": {"r²SCAN+rVV10": -0.12}}, {"quantity": "adsorption energy", "definition": "The energy of the adsorbed complex less that of the reactants apart. It's negative where the gas binds, before it reacts. Only places near the reacting sites were searched.", "eV": {"r²SCAN+rVV10": -0.31, "CCSD(T) on a cluster": -0.29, "HSE06-D3(BJ)": -0.3, "rev-vdW-DF2": -0.29, "RPBE": 0.18, "ωB97M-V on a cluster": -0.3}, "agreement": "The slab's 3 methods with dispersion agree on the sign, and span 0.02 eV, or 6% of r²SCAN+rVV10's value. RPBE, without dispersion, has the opposite sign to r²SCAN+rVV10.", "zero_point_term_to_add_eV": {"r²SCAN+rVV10": 0.01}}, {"quantity": "reaction energy", "definition": "The energy of the products apart less that of the reactants apart. It's negative where the step releases energy. The surface after was relaxed from this path's end, and may not be in its lowest form.", "eV": {"r²SCAN+rVV10": -0.19, "CCSD(T) on a cluster": -0.14, "HSE06-D3(BJ)": -0.06, "rev-vdW-DF2": -0.24, "RPBE": 0.16, "ωB97M-V on a cluster": -0.11}, "agreement": "The slab's 3 methods with dispersion agree on the sign, and span 0.18 eV, or 95% of r²SCAN+rVV10's value. RPBE, without dispersion, has the opposite sign to r²SCAN+rVV10.", "zero_point_term_to_add_eV": {"r²SCAN+rVV10": -0.19}}, {"quantity": "reaction energy before anything leaves", "definition": "The energy of the path's end less that of the reactants apart.", "eV": {"r²SCAN+rVV10": -0.25, "CCSD(T) on a cluster": -0.21, "HSE06-D3(BJ)": -0.15, "rev-vdW-DF2": -0.31, "RPBE": 0.19, "ωB97M-V on a cluster": -0.19}, "agreement": "The slab's 3 methods with dispersion agree on the sign, and span 0.16 eV, or 64% of r²SCAN+rVV10's value. RPBE, without dispersion, has the opposite sign to r²SCAN+rVV10.", "zero_point_term_to_add_eV": {"r²SCAN+rVV10": -0.13}}, {"quantity": "desorption energy of what leaves", "definition": "The energy of the products apart less that of the path's end. It includes the surface's relaxation afterwards, and no barrier to it was searched for.", "eV": {"r²SCAN+rVV10": 0.06, "CCSD(T) on a cluster": 0.08, "HSE06-D3(BJ)": 0.09, "rev-vdW-DF2": 0.07, "RPBE": -0.03, "ωB97M-V on a cluster": 0.08}, "agreement": "The slab's 3 methods with dispersion agree on the sign, and span 0.03 eV.", "zero_point_term_to_add_eV": {"r²SCAN+rVV10": -0.06}}], "rate_constants": {"about": "log₁₀ of rates in s⁻¹ over one saddle at one site, by harmonic transition-state theory. Each takes its method's energies, and r²SCAN+rVV10's quantum vibrations of the atoms that the zero-point terms cover, with those under 50 cm⁻¹ raised to that. The spread is that of the methods with dispersion. It isn't the whole error, since tunnelling, other paths, anharmonic motion and the other atoms' entropy are left out. None is given where a barrier is too low for the theory, or from a molecule that the method binds by under 3kT. They haven't been checked against measurements, and aren't rates of growth or etching.", "tables": [{"of": "From the gas over the saddle. It's for a free site and an ideal gas at 1 Torr, and holds while adsorbed molecules mostly desorb again. None is given where they would mostly fill the site.", "rates": [{"celsius": 25, "log10_per_second": {"r²SCAN+rVV10": -19.6, "CCSD(T) on a cluster": -25.3, "HSE06-D3(BJ)": -21.7, "rev-vdW-DF2": -17.8, "RPBE": -28.6, "ωB97M-V on a cluster": -23.9}, "spread_in_decades": 7.5}, {"celsius": 250, "log10_per_second": {"r²SCAN+rVV10": -10.4, "CCSD(T) on a cluster": -13.6, "HSE06-D3(BJ)": -11.6, "rev-vdW-DF2": -9.3, "RPBE": -15.5, "ωB97M-V on a cluster": -12.8}, "spread_in_decades": 4.3}, {"celsius": 600, "log10_per_second": {"r²SCAN+rVV10": -5.3, "CCSD(T) on a cluster": -7.2, "HSE06-D3(BJ)": -6.0, "rev-vdW-DF2": -4.7, "RPBE": -8.3, "ωB97M-V on a cluster": -6.7}, "spread_in_decades": 2.5}]}, {"of": "From the adsorbed complex over the saddle. The molecule can desorb instead, so this doesn't rank gases by how readily they react.", "rates": [{"celsius": 25, "log10_per_second": {"r²SCAN+rVV10": -14.5, "CCSD(T) on a cluster": -19.8, "HSE06-D3(BJ)": -16.4, "rev-vdW-DF2": -12.3, "RPBE": null, "ωB97M-V on a cluster": -18.6}, "spread_in_decades": 7.5}, {"celsius": 250, "log10_per_second": {"r²SCAN+rVV10": -3.5, "CCSD(T) on a cluster": -6.5, "HSE06-D3(BJ)": -4.5, "rev-vdW-DF2": -2.2, "RPBE": null, "ωB97M-V on a cluster": -5.8}, "spread_in_decades": 4.3}, {"celsius": 600, "log10_per_second": {"r²SCAN+rVV10": 2.4, "CCSD(T) on a cluster": 0.6, "HSE06-D3(BJ)": 1.8, "rev-vdW-DF2": 3.2, "RPBE": null, "ωB97M-V on a cluster": 1.0}, "spread_in_decades": 2.6}]}]}, "notes": ["A separate search over sites and conformers found no product of this equation alone that lies more than 0.05 eV below this path's."], "states": {"about": "All of these are r²SCAN+rVV10's, unless a key names another method. An atom's number is its place in the cell, and a bonded neighbour is any atom within about 1.3 times the sum of the covalent radii, which at a saddle can be a mere contact. Energies count from the surface before the step, with any arriving gas far away. An imaginary wavenumber is from DFT's curvature along a direction that the optimiser's model gave, so its size is roughly a lower limit. Stiff vibrations are the harmonic ones above 1300 cm⁻¹, of the atoms around the reacting bonds alone. A slab's gap and edges are those of the whole thin slab at its k-points, surface states and underside included, so they aren't the material's own. Those points omit Γ, so they can overstate even the slab's gap, and serve only to compare states. Where a molecule has no bound empty level, its LUMO is a state of its box. The dipole is the whole cell's, and is positive where its positive end is on top. Bader's charges are left out where their basins were doubtful, and on a slab with covalent bonds between like atoms, where their signs can mislead. Hirshfeld's are on another scale, and are usually several times smaller. ", "in_order": [{"state": "the surface before the step", "is": "a minimum", "lengths_Å": {"Ge49–H73": 1.54}, "stiff_vibrations_per_cm": [2051, 2076], "bonded_neighbours_Å": {"Ge49": "H73 1.54, Ge41 2.45, Ge42 2.45, Ge52 2.50", "H73": "Ge49 1.54"}, "hirshfeld_charges_e": {"Ge49": 0.06, "H73": -0.06}, "gap_eV": {"r²SCAN+rVV10": 1.39, "HSE06-D3(BJ)": 1.74}, "band_edges_from_the_vacuum_eV": {"r²SCAN+rVV10": {"highest_filled": -4.92, "lowest_empty": -3.54}, "HSE06-D3(BJ)": {"highest_filled": -5.11, "lowest_empty": -3.36}}, "dipole_e_Å": -0.02}, {"state": "the arriving gas", "is": "a molecule of CH₄O", "lengths_Å": {"O82–H86": 0.96}, "stiff_vibrations_per_cm": [1369, 1464, 1487, 1501, 2985, 3039, 3116, 3801], "bonded_neighbours_Å": {"O82": "H86 0.96, C81 1.42", "H86": "O82 0.96"}, "hirshfeld_charges_e": {"O82": -0.24, "H86": 0.16}, "homo_lumo_gap_eV": {"r²SCAN+rVV10": 6.37, "HSE06-D3(BJ)": 7.04}}, {"state": "the adsorbed complex", "is": "a minimum off the path, the lowest that was found with the gas whole, which may lie at another site", "energy_eV": -0.31, "lengths_Å": {"O82–H86": 0.96, "O82–Ge43": 3.24, "O82–Ge42": 3.25}, "bonded_neighbours_Å": {"Ge42": "Ge50 2.44, Ge49 2.45, Ge37 2.45, Ge34 2.48", "Ge43": "Ge51 2.44, Ge54 2.45, Ge35 2.45, Ge34 2.48", "O82": "H86 0.96, C81 1.42", "H86": "O82 0.96"}, "hirshfeld_charges_e": {"Ge42": 0.01, "Ge43": 0.01, "O82": -0.19, "H86": 0.13}, "gap_eV": {"r²SCAN+rVV10": 1.38, "HSE06-D3(BJ)": 1.74}, "dipole_e_Å": 0.18}, {"state": "the path's start", "is": "a minimum", "energy_eV": -0.22, "lengths_Å": {"Ge49–O82": 3.98, "H73–H86": 2.03, "O82–H86": 0.96, "Ge49–H73": 1.55}}, {"state": "the saddle", "is": "a saddle", "energy_eV": 1.35, "lengths_Å": {"Ge49–O82": 2.04, "H73–H86": 1.08, "O82–H86": 1.16, "Ge49–H73": 1.97}, "angles_deg": {"H86–O82–Ge49": 73, "H73–Ge49–O82": 64, "O82–H86–H73": 144, "Ge49–H73–H86": 78}, "imaginary_wavenumber_per_cm": 1214, "bonded_neighbours_Å": {"Ge49": "H73 1.97, O82 2.04, Ge42 2.46, Ge52 2.50, Ge41 2.51", "H73": "Ge49 1.97", "O82": "H86 1.16, C81 1.43, Ge49 2.04", "H86": "O82 1.16"}, "hirshfeld_charges_e": {"Ge49": 0.16, "H73": -0.12, "O82": -0.16, "H86": 0.05}, "gap_eV": {"r²SCAN+rVV10": 1.37, "HSE06-D3(BJ)": 1.73}, "dipole_e_Å": 0.01}, {"state": "the path's end", "is": "a minimum", "energy_eV": -0.25, "lengths_Å": {"Ge49–O82": 1.8, "H73–H86": 0.75, "O82–H86": 2.53, "Ge49–H73": 4.01}, "stiff_vibrations_per_cm": [1448, 1471, 1472, 2094, 2932, 2984, 3078, 4326], "bonded_neighbours_Å": {"Ge49": "O82 1.80, Ge41 2.46, Ge42 2.46, Ge52 2.49", "H73": "H86 0.75", "O82": "C81 1.42, Ge49 1.80", "H86": "H73 0.75"}, "hirshfeld_charges_e": {"Ge49": 0.17, "H73": -0.01, "O82": -0.23, "H86": -0.01}, "gap_eV": {"r²SCAN+rVV10": 1.38, "HSE06-D3(BJ)": 1.74}, "dipole_e_Å": -0.09}, {"state": "the surface after the step", "is": "a minimum", "lengths_Å": {"Ge49–O82": 1.8}, "stiff_vibrations_per_cm": [1448, 1471, 1471, 2090, 2933, 2983, 3080], "bonded_neighbours_Å": {"Ge49": "O82 1.80, Ge42 2.46, Ge41 2.46, Ge52 2.49", "O82": "C81 1.42, Ge49 1.80"}, "hirshfeld_charges_e": {"Ge49": 0.17, "O82": -0.24}, "gap_eV": {"r²SCAN+rVV10": 1.38, "HSE06-D3(BJ)": 1.74}, "band_edges_from_the_vacuum_eV": {"r²SCAN+rVV10": {"highest_filled": -5.0, "lowest_empty": -3.62}, "HSE06-D3(BJ)": {"highest_filled": -5.2, "lowest_empty": -3.46}}, "dipole_e_Å": -0.09}, {"state": "the leaving gas", "is": "a molecule of H₂", "lengths_Å": {"H73–H86": 0.74}, "stiff_vibrations_per_cm": [4378], "bonded_neighbours_Å": {"H73": "H86 0.74", "H86": "H73 0.74"}, "hirshfeld_charges_e": {"H73": 0.0, "H86": 0.0}, "homo_lumo_gap_eV": {"r²SCAN+rVV10": 10.87, "HSE06-D3(BJ)": 11.47}}]}, "structures": {"about": "Positions in Å of the reacting groups and the atoms that hold them, with the vacuum along +z. The minima and saddles are r²SCAN+rVV10's. The slab is periodic in its plane, so two bonded atoms may be printed a cell apart.", "the path's start": "Ge41 4.31 4.15 14.03; Ge42 7.16 7.00 14.01; Ge49 6.20 5.12 15.26; Ge52 7.96 3.35 15.28; H73 5.86 5.51 16.72; C81 3.00 5.70 17.51; O82 3.65 4.71 18.28; H83 3.63 6.58 17.35; H84 2.67 5.32 16.53; H85 2.11 6.01 18.07; H86 4.50 4.54 17.87", "the saddle": "Ge41 4.36 4.19 14.06; Ge42 7.17 7.03 14.02; Ge49 6.32 5.11 15.31; Ge52 8.01 3.27 15.28; H73 7.31 5.82 16.86; C81 4.27 6.34 17.05; O82 5.24 5.29 17.03; H83 4.73 7.31 16.84; H84 3.50 6.13 16.29; H85 3.79 6.37 18.03; H86 6.32 5.67 17.27", "the path's end": "Ge41 4.31 4.16 14.02; Ge42 7.15 7.01 14.03; Ge49 6.23 5.08 15.25; Ge52 7.99 3.32 15.29; H73 8.80 5.72 18.26; C81 4.81 6.48 17.11; O82 5.81 5.49 16.96; H83 5.10 7.43 16.63; H84 3.85 6.16 16.68; H85 4.67 6.66 18.18; H86 8.07 5.69 18.08"}, "run_times": ["search for the step's paths with the learned potential PET-MAD and D3(BJ) (86 atoms): 882 s on 16 vCPUs (AMD EPYC).", "starts for a second search with the learned potential PET-MAD and D3(BJ) (86 atoms): 282 s on 8 vCPUs (AMD EPYC).", "searches for saddles and their ends with a learned potential, and not DFT (86 atoms): 12 s on one shared H100.", "single points on a second search's paths with the learned potential PET-MAD and D3(BJ) (86 atoms): 67 s on 4 vCPUs (AMD EPYC).", "search for the lowest product with the learned potential PET-MAD and D3(BJ) (86 atoms): 241 s on 16 vCPUs (AMD EPYC).", "first guesses at the step's saddles with the learned potential PET-MAD and D3(BJ) (86 atoms): 293 s on 16 vCPUs (AMD EPYC).", "relaxations with a learned potential, and not DFT (84 atoms): 32 s on one shared H100.", "checks of the proposed structures with the learned potential PET-MAD and D3(BJ) (86 atoms): 23 s on 8 vCPUs (AMD EPYC).", "single points of a molecule or a capped cluster in HSE06-D3(BJ), ωB97M-V, r²SCAN+rVV10, in a triple-zeta basis, in PySCF, 7 runs (2 to 20 atoms): 5 to 228 s each on 8 vCPUs (AMD EPYC, Intel Xeon).", "CCSD(T) of a molecule or a capped cluster in a triple-zeta basis, with MP2 in a quadruple-zeta one, in PySCF, 5 runs (14 to 20 atoms): 367 to 2,290 s each on 16 vCPUs (AMD EPYC, Intel Xeon).", "CCSD(T) of a molecule or a capped cluster in a triple-zeta basis, with MP2 in a quadruple-zeta one, in PySCF, 2 runs (2 to 6 atoms): 4 to 15 s each on 8 vCPUs (AMD EPYC, Intel Xeon)."]}